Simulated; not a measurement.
{"formula": "MnSiO3", "space_group": "P2_1/c", "property": "relaxed structure and ground state", "method": {"name": "r²SCAN", "program": "VASP 6.6.1", "in_general": "The crystal is relaxed with density functional theory in VASP, a plane-wave PAW code, using r²SCAN, a meta-GGA functional, with spin. DFT starts from a learned potential's guess (PET-MAD or PET-OMat) where that lies near the starting structure, and from the starting structure too where the guess goes far. A few collinear magnetic orders are tried wherever a moment survives, and the relaxation keeps the starting symmetry unless such an order lowers it. All this is at 0 K, for perfectly ordered crystals, without zero-point energy, spin–orbit coupling, a Hubbard U or long-range dispersion forces. VASP gives the energies, forces and stresses, and our own optimiser moves the atoms and the cell, with the stress corrected for the finite cutoff."}, "structure": {"cell": {"a": 9.546, "b": 9.273, "c": 5.328, "beta": 102.35}, "sites": [["Mn", "4e", 0.2492, 0.0033, 0.4853], ["Mn", "4e", 0.2491, 0.6455, 0.4882], ["Si", "4e", 0.0512, 0.1663, 0.7951], ["Si", "4e", 0.4532, 0.1641, 0.2357], ["O", "4e", 0.1023, 0.216, 0.0985], ["O", "4e", 0.1231, 0.6617, 0.7724], ["O", "4e", 0.1295, 0.0173, 0.7548], ["O", "4e", 0.3728, 0.6639, 0.2017], ["O", "4e", 0.3795, 0.0078, 0.2267], ["O", "4e", 0.3953, 0.2498, 0.4648]], "relaxed_in": "r²SCAN", "starting_structure": "a measured one from the Crystallography Open Database", "before_relaxation": {"space_group": "P2_1/c", "cell": {"a": 9.627, "b": 9.179, "c": 5.298, "beta": 103.29}, "sites": [["Mn", "4e", 0.2465, 0.0181, 0.4757], ["Mn", "4e", 0.249, 0.6507, 0.4809], ["Si", "4e", 0.0498, 0.1646, 0.805], ["Si", "4e", 0.4569, 0.1615, 0.2431], ["O", "4e", 0.1017, 0.2106, 0.1166], ["O", "4e", 0.1226, 0.659, 0.768], ["O", "4e", 0.1294, 0.0185, 0.7544], ["O", "4e", 0.3709, 0.6587, 0.1921], ["O", "4e", 0.3794, 0.0058, 0.2156], ["O", "4e", 0.3976, 0.2367, 0.4846]]}}, "values": {"volume_Å3_per_atom": 11.52, "density_g_per_cm3": 3.78, "formation_energy_eV_per_atom": -2.603, "cohesive_energy_eV_per_atom": 5.87, "band_gap_eV": 2.65, "least_direct_gap_eV": 2.65, "magnetic_order": "antiferromagnetic", "net_spin_moment_μB_per_formula_unit": 0.0, "largest_atomic_spin_moment_μB": 4.19}, "measured": ["Measured at an unlisted temperature: a = 9.627 Å, b = 9.179 Å, c = 5.298 Å and β = 103.29° (Tokonami et al., Mineralogical Journal 9, 424, 1979; COD 1544671). That crystal was made under high pressure. The relaxed volume is 1.1% larger. In the measured cell, the relaxed fractional coordinates put every atom within 0.16 Å of its measured place."], "notes_on_the_results": {"notes": ["Relaxed MnSiO₃: space group P2_1/c, 40 atoms in the primitive cell, 11.52 Å³ per atom, 3.78 g/cm³", "Neighbours: Mn1 has 5 O (4 at 2.02 to 2.13 and 1 at 2.69 Å) [1 more O at 2.98 Å]. Mn2 has 6 O at 2.12 to 2.32 Å [MnO₆ octahedron, angles 79 to 99°]. Si1 and Si2 have 4 O at 1.61 to 1.66 Å [SiO₄ tetrahedron, angles 104 to 116°]. O1 has 2 Si at 1.65 and 1.66 Å (138° apart). O2 and O4 have 1 Si at 1.62 to 1.63 Å and 3 Mn at 2.12 to 2.32 Å. O3 and O5 have 1 Si at 1.61 Å and 2 Mn at 2.02 to 2.13 Å. O6 has 2 Si at 1.64 and 1.65 Å (142° apart) and 1 Mn at 2.69 Å. The shortest Mn–Si distance is 2.98 Å, Mn–Mn 2.99 Å and Si–Si 3.08 Å.", "DFT ends in this structure both from the starting structure and from a learned potential's guess.", "Formation energy: −2.603 eV per atom, from antiferromagnetic δ-Mn (space group Im-3m, lower in r²SCAN than its usual form), Si (space group Fd-3m) and O₂ molecules.", "Magnetism: antiferromagnetic, with no net moment. Spins are opposed in all of the Mn1–Mn2 pairs at 2.99 Å and in all at 3.01 Å. The moments within atomic spheres, whose radii are about 0.4 of each atom's shortest bond and so grow with it, are Mn1 ±4.03, Mn2 ±4.19 μB.", "This is the lowest state found from 33 collinear starts. On the structure relaxed from parallel spins, rougher runs with fewer k-points give the states these energies in meV per Mn, by the share of pairs that are opposed: all of Mn1–Mn2 at 3.06 Å, all of Mn2–Mn2 at 3.26 Å, all of Mn1–Mn1 at 4.77 Å and all at 4.82 Å, −21; all of Mn1–Mn2 at 3.06 Å, all of Mn2–Mn2 at 3.26 Å, none of Mn1–Mn1 at 4.77 Å and all at 4.82 Å, −21; this order (all of Mn1–Mn2 at 3.06 Å, none of Mn2–Mn2 at 3.26 Å, all of Mn1–Mn1 at 4.77 Å and all at 4.82 Å), −21; parallel, 0. With each relaxed and with the full k-points, this state lies 26 meV per Mn below parallel spins. The order that is lowest in the list ends 0.7 meV per Mn above this one. The list leaves out further states, from −20 up.", "Band gap (r²SCAN): 2.65 eV, direct, at Γ."]}, "run_times": {"this_calculation": ["The learned potential PET-OMat, first guess at the structure, which DFT may not use (40 atoms): 13 s on 4 vCPUs (Intel Xeon).", "VASP, r²SCAN single point, 39 runs (spin-polarised): from 4.7 min (40 atoms, 12 k-points, light settings) to 30 min (80 atoms, 6 k-points, light settings) on 16 vCPUs, summing to 6.6 h.", "The learned potential PET-OMat, finite-difference Hessian to precondition DFT's relaxation, 5 runs (40 atoms): 16 to 17 s each on 4 vCPUs (AMD EPYC), summing to 83 s.", "VASP, r²SCAN relaxation, 5 runs (40 atoms, 12 k-points, spin-polarised): from 31 min to 43 min (both of those: 5 steps) on 16 vCPUs, summing to 2.9 h.", "VASP, r²SCAN single point with band energies (40 atoms, 54 k-points, bands at 71 k-points, spin-polarised): 42 min on 32 vCPUs (Intel Xeon).", "Together these used 174 vCPU-hours."]}}